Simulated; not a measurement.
{"formula": "InTi5S8", "space_group": "C2/m", "property": "orbital make-up of the electronic states", "method": {"name": "r²SCAN, with Löwdin's projections of the states", "program": "our DFT code", "known_error": "In our tests on 61 crystals, our DFT code and VASP agreed within 0.05 eV on a centre and 1 point on a share nine times in ten, but another choice of orbitals often changes a share by 10 to 60% of itself, and typically moves a centre by 0.1 eV, or by 0.3 for an early metal's d and 0.7 for a metal's p."}, "notes": ["Our DFT code projects the states on free atoms' orbitals, made orthogonal by Löwdin's method, and our own script averages over energy, so counts and shares are approximate.", "A shell's centre is the mean energy of the middle 80% of its filled states, over all its element's atoms, and its marks are the means around their 10% and 90% points. Its count includes its share of the bonds, so a formally empty shell has one too.", "Energies are from the Fermi level, and states are counted down to −17 eV. A shell may have gaps between its marks, so its centre is a mean and needn't be a level. Weight in a distant band can pull a mark far out, and the centre too.", "Densities of states are of both spins, and are converged to about 5%, except beside narrow peaks and in dips. Those at the Fermi level are averaged over about 0.1 eV, so beside a steep edge they take in its tail.", "The rest of the states lies in shells that aren't named, such as most elements' outer s, or in no orbital, as between the atoms. Most metals' empty p shells aren't projected on, so their neighbours' counts and shares take in part of that weight.", "These states are calculated without spin–orbit coupling, which would split In 5p.", "The remaining notes are on the crystal's structure and ground state.", "Without a U, r²SCAN can turn an insulating sulfide or selenide with moments into a metal, as r²SCAN did GaV₄S₈ in our tests, though most such metals had no gap in HSE06 either.", "r²SCAN can give a metal moments that are too large, or that the real one lacks, and can choose the wrong order."], "values": {"filled_shells": {"In 5s": {"electrons_per_atom": 1.8, "centre_eV": -4.01, "lower_mark_eV": -6.6, "upper_mark_eV": -2.2}, "In 5p": {"electrons_per_atom": 0.9, "centre_eV": null, "lower_mark_eV": null, "upper_mark_eV": -1.6}, "Ti 3d": {"electrons_per_atom": 2.8, "centre_eV": -3.09, "lower_mark_eV": null, "upper_mark_eV": -0.2}, "S 3p": {"electrons_per_atom": 4.6, "centre_eV": -4.13, "lower_mark_eV": -6.0, "upper_mark_eV": -2.4}}, "states_at_the_fermi_level_per_eV_per_atom": 0.41, "mean_states_per_eV_per_atom_in_ranges_from_the_fermi_level": {"−1.5 to 0 eV": 0.25, "−0.3 to 0 eV": 0.53, "0 to 0.3 eV": 0.53, "0 to 1.5 eV": 0.87}, "shares_at_the_fermi_level_percent": {"Ti 3d": 83, "S 3p": 10, "In 5p": 2, "the rest": 4}, "states_at_the_fermi_level_per_eV_per_atom_of_its_element": {"In 5s": 0.024, "In 5p": 0.13, "Ti 3d": 0.94, "S 3p": 0.074}}, "structure": {"cell": {"a": 17.775, "b": 3.433, "c": 8.907, "beta": 104.56}, "sites": [["In", "2a", 0, 0, 0], ["Ti", "2d", 0, 0.5, 0.5], ["Ti", "4i", 0.1627, 0, 0.4909], ["Ti", "4i", 0.2071, 0, 0.8507], ["S", "4i", 0.076, 0, 0.6636], ["S", "4i", 0.2585, 0, 0.3322], ["S", "4i", 0.3382, 0, 0.0037], ["S", "4i", 0.4125, 0, 0.6729]], "relaxed_in": "r²SCAN", "starting_structure": "a calculated one from the Materials Project"}, "ground_state": {"method": "r²SCAN", "program": "our DFT code", "energy_above_hull_meV_per_atom": 21, "magnetic_order": "antiferromagnetic"}, "notes_on_the_results": {"notes": ["Part of In 5p lies far down, among the s bands, which pull its lower mark down to −13.8 eV, and can pull its centre too, which comes out at −5.96 eV, so neither is given as a value.", "Part of Ti 3d lies far down, among the s bands, which pull its lower mark down to −8.1 eV, so that isn't given as a value.", "Within 1.5 eV of the Fermi level the density of states, per eV and atom and averaged over about 0.1 eV, is highest (1.24) at +1.35 eV. Unaveraged, it is under 0.002, as in a gap or a very light band, from about −1.22 to −0.92 eV."]}, "run_times": {"this_property": ["Our DFT code, r²SCAN single point with density of states (28 atoms, 11×11×11 k-mesh, 20×20×20 k-mesh for the density of states, spin-polarised): 38 min on 32 vCPUs (AMD EPYC)."]}}